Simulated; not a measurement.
{"formula": "TiRh3Ga2", "space_group": "P4/mmm", "property": "electric field gradients and quadrupole couplings", "method": {"name": "r²SCAN", "program": "dft", "known_error": "In our tests on 74 crystals, 83 quadrupole couplings of various elements lay typically 10% from the measured ones, and within 25% four times in five, though small ones can be far off."}, "notes": ["The gradients are for atoms at rest. Vzz is the tensor's principal value of largest size. A coupling is the size of eQVzz/h, for the isotope's tabulated quadrupole moment Q (Stone, IAEA, INDC(NDS)-0833, 2021). A site's number counts its element's sites in the structure's order."], "caution": "Some of these results are doubtful; see the notes after them.", "values": {"sites": {"Ti": {"Vzz_1e21_V_per_m2": -0.01}, "Rh1": {"Vzz_1e21_V_per_m2": 0.9, "asymmetry": 0.0}, "Rh2": {"Vzz_1e21_V_per_m2": null}, "Ga": {"Vzz_1e21_V_per_m2": -2.09, "asymmetry": 0.0, "Vzz_axis": "along c", "isotope": "69Ga", "quadrupole_coupling_size_MHz": 8.64, "highest_NQR_line_MHz": 4.32}}}, "structure": {"cell": {"a": 2.926, "c": 9.768}, "sites": [["Ti", "1a", 0, 0, 0], ["Rh", "1d", 0.5, 0.5, 0.5], ["Rh", "2h", 0.5, 0.5, 0.1779], ["Ga", "2g", 0, 0, 0.338]], "relaxed_in": "r²SCAN", "starting_structure": "a calculated one from the Alexandria database"}, "ground_state": {"method": "r²SCAN", "program": "dft", "energy_above_hull_meV_per_atom": 92, "magnetic_order": "none"}, "notes_on_the_results": {"notes": ["In 10²¹ V/m², Vzz comes out as +0.29 (asymmetry 0.00) at Rh2. That isn't given as a value, since it changes much with the k-points.", "By Löwdin's projections, Ga's p orbital along the axis of Vzz holds 0.81 electrons, and the two across it 0.72 each on average. These counts move charge from anions to cations, so they compare only between sites with like neighbours, and to about 0.03 electron. In our tests an imbalance of under 0.2 electron followed the gradient poorly.", "At Ti and Rh1, a coarser mesh of k-points may change the gradient by up to a quarter, or by 0.04 × 10²¹ V/m² where it is small.", "At Ti the asymmetry comes out as 0.00, and 49Ti's coupling and highest NQR line as 0.063 and 0.014 MHz. Only Vzz is given as a value, and it shows only that the gradient is near zero, since in a metal so small a one may be mostly the k-mesh's noise.", "The remaining notes are on the crystal's structure and ground state.", "Started from a learned potential's guess instead, DFT relaxes the crystal into another form, with space group P4/mmm and 13.98 Å³ per atom, which is 10 meV per atom lower, and which the energy above the hull doesn't count."]}, "run_times": {"this_property": ["r²SCAN single point with electric field gradients (6 atoms, 4,704 k-points): 17 s on 16 vCPUs (Intel Xeon).", "r²SCAN single point with electric field gradients (6 atoms, 2,250 k-points): 30 s on 4 vCPUs (Intel Xeon).", "r²SCAN single point (6 atoms, 1,014 k-points): 18 s on 4 vCPUs (Intel Xeon).", "Together these used 7.7 vCPU-minutes."]}}